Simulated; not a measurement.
{"formula": "BaCaO2", "space_group": "Pnma", "property": "self-trapping of a carrier as a small polaron", "of": {"carrier": "electron"}, "method": {"name": "r²SCAN supercell at one k-point, searched from several distortions in PBEsol, with the carrier's self-interaction avoided by taking its energy from an orbital of the distorted, neutral cell and its forces from a run with a twentieth of it, and corrected for the cell's size", "program": "VASP 6.6.1, with our DFT code for the permittivities, and pydefect 0.10.1 for the correction", "known_error": "In 34 cases in oxides and halides, of which only three were free holes, it agreed with measurement on whether a carrier traps itself."}, "notes": ["A starting distortion around a single atom was calculated for Ba and Ca, and for no other element.", "The remaining notes are on the crystal's structure and ground state.", "The gap in r²SCAN is typically 20 to 30% too narrow, by our tests."], "caution": "Some of these results are doubtful; see the notes after them.", "structure": {"cell": {"a": 6.256, "b": 3.713, "c": 12.127}, "sites": [["Ba", "4c", 0.0896, 0.25, 0.1421], ["Ca", "4c", 0.413, 0.25, 0.8926], ["O", "4c", 0.1561, 0.25, 0.752], ["O", "4c", 0.2158, 0.25, 0.4817]], "relaxed_in": "r²SCAN", "starting_structure": "a calculated one from the Materials Project"}, "values": {"trapping_energy_eV": 0.0}, "ground_state": {"method": "r²SCAN", "program": "our DFT code", "energy_above_hull_meV_per_atom": 59, "magnetic_order": "none"}, "notes_on_the_results": {"notes": ["The supercell has 64 atoms, and its images lie 9.7 Å apart. In that cell, at one mean-value k-point, away from Γ, VASP relaxed three starting distortions with PBEsol, and then with r²SCAN the lowest that stayed localised and the likeliest that didn't. In r²SCAN, at that k-point, the undistorted cell's lowest empty orbital is 74% on Ba, 16% on Ca and 10% on O, counting only what lies within spheres about the atoms, which would miss much of it if it is s-like.", "No self-trapped electron was found. Held on and around one Ba (one with 7 O neighbours), it costs 0.09 eV more than a free electron at the conduction-band bottom, and is on the verge of spreading out. So the trapping energy is given as 0, though that cost is within this method's error. A large polaron, wider than the cell, isn't ruled out."]}, "run_times": {"this_property": ["Our DFT code, r²SCAN single point (16 atoms, 30 k-points): 11 s on 4 vCPUs (AMD EPYC).", "Our DFT code, r²SCAN DFPT Γ-point phonons, permittivity and Born charges with their ground state (16 atoms, 30 k-points, further k-points of its own for the field's response): 34 s on 16 vCPUs (AMD EPYC).", "pydefect, finite-size charge corrections, 3 runs: 2 to 6 s each on 4 vCPUs (AMD EPYC), summing to 14 s."]}}